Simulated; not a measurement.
{"formula": "YZrPt6", "space_group": "P4/mmm", "property": "electric field gradients and quadrupole couplings", "method": {"name": "r²SCAN", "program": "dft", "known_error": "These runs use's own PAW data, which differ from the ground state's."}, "notes": ["The gradients are for atoms at rest. Vzz is the tensor's principal value of largest size. A coupling is the size of eQVzz/h, for the isotope's tabulated quadrupole moment Q (Stone, IAEA, INDC(NDS)-0833, 2021). A site's number counts its element's sites in the structure's order.", "Spin–orbit coupling is left out, which can move the gradients at and beside Pt. In our tests it moved some heavy elements' by next to nothing, and Bi's in Bi₂Se₃ by over half."], "caution": "Some of these results are doubtful; see the notes after them.", "structure": {"cell": {"a": 4.057, "c": 8.121}, "sites": [["Y", "1a", 0, 0, 0], ["Zr", "1b", 0, 0, 0.5], ["Pt", "1c", 0.5, 0.5, 0], ["Pt", "1d", 0.5, 0.5, 0.5], ["Pt", "4i", 0, 0.5, 0.2586]], "relaxed_in": "r²SCAN", "starting_structure": "a calculated one from the Alexandria database"}, "values": {"sites": {"Y": {"Vzz_1e21_V_per_m2": 0.92, "asymmetry": 0.0}, "Zr": {"Vzz_1e21_V_per_m2": -1.06, "asymmetry": 0.0, "isotope": "91Zr", "quadrupole_coupling_size_MHz": 4.5, "highest_NQR_line_MHz": 1.35}, "Pt1": {"Vzz_1e21_V_per_m2": -10.9, "asymmetry": 0.0, "Vzz_axis": "along c"}, "Pt2": {"Vzz_1e21_V_per_m2": -8.04, "asymmetry": 0.0, "Vzz_axis": "along c"}, "Pt3": {"Vzz_1e21_V_per_m2": -9.51, "asymmetry": 0.0, "Vzz_axis": "at right angles to c"}}}, "ground_state": {"method": "r²SCAN", "program": "dft", "energy_above_hull_meV_per_atom": 0, "magnetic_order": "none"}, "notes_on_the_results": {"notes": ["By Löwdin's projections in the DFT code, Pt1's d orbitals hold 9.03 electrons, and dxy + dx²−y² − (dxz + dyz)/2 − dz² is +0.05, with z along the axis of Vzz; Pt2's d orbitals hold 8.97 electrons, and dxy + dx²−y² − (dxz + dyz)/2 − dz² is +0.01, with z along the axis of Vzz; Pt3's d orbitals hold 9.00 electrons, and dxy + dx²−y² − (dxz + dyz)/2 − dz² is +0.03, with z along the axis of Vzz. These counts move charge from anions to cations, so they compare only between sites with like neighbours, and to about 0.03 electron. A positive imbalance makes Vzz more positive, but uneven p orbitals, which aren't counted, often outweigh it.", "The gradient at Pt1, Pt2 and Pt3 is what is left of large parts that cancel.", "At Y and Zr, a coarser mesh of k-points may change the gradient by up to a quarter, or by 0.04 × 10²¹ V/m² where it is small.", "We haven't compared a gradient at Pt1, Pt2 and Pt3 with measurement, so the known error doesn't cover it."]}, "run_times": {"this_property": ["r²SCAN single point with electric field gradients (8 atoms, 2,744 k-points): 70 s on 4 vCPUs (Intel Xeon).", "r²SCAN single point with electric field gradients on a coarser k-mesh as a check (8 atoms, 1,440 k-points): 53 s on 4 vCPUs (Intel Xeon).", "r²SCAN single point (8 atoms, 648 k-points): 21 s on 4 vCPUs (AMD EPYC).", "Together these used 9.6 vCPU-minutes."]}}